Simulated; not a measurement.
{"fragment": "Ni(CO)2", "formula": "NiC2O2", "covered_by": "Al(CH3)*, 5 in the cell, or 5.3 a nm²", "face": "NiAl(110)", "about": "Part of a network of reactions for the thermal atomic layer deposition of NiAl on itself. The slab was cut from the crystal at rev-vdW-DF2's lattice (a = 2.881 Å), and is 6.2 Å thick, with its lowest 50% of atoms held and Al and Ni outermost. In rev-vdW-DF2 it had the lowest surface energy of 8 endings of 5 low-index faces that aren't polar, each in its smallest cell, at chemical potentials midway between those of the film's equilibria with its two neighbouring solids. In rev-vdW-DF2's tests of this slab with Cl, CO and an adatom, a finer k-mesh than the energies' moved an energy of adsorption by up to 0.02 eV (1.2%), a wider cell (where the site was the same) by 0.01 eV (1.1%), and more held layers by 0.04 eV (2.9%), where the percentages are of those energies' mean size.", "method": "Plane-wave PAW DFT in our DFT code. rev-vdW-DF2 made the structures and vibrations, from starts that learned potentials proposed, and r²SCAN+rVV10, optB88-vdW and RPBE are single points on those structures. optB88-vdW is close kin to rev-vdW-DF2, so their agreement shows little. RPBE has no dispersion, so it binds large fragments too weakly, to the slab and to each other. A star marks what is adsorbed. Energies are electronic, with no zero-point energy unless they say so. PET-MAD ran with D3 dispersion. The slab is Al32Ni32, with its lowest 32 atoms held, in a cell of 0.94 nm² by 25 Å, with a dipole correction. Its k-mesh is 2×2 shifted for structures and 3×3 for energies, which are extrapolated from a Gaussian smearing of 0.2 eV. Each energy had a search for lower electronic states. rev-vdW-DF2's also tested for a magnet, and the other methods have spin only where it found one. In a bond or a structure the slab's atoms are marked (s) and the layer's (l), and z is from the slab's highest atom under the layer alone. Atoms count as bonded within 1.22 times the sum of their covalent radii plus 0.1 Å, and hollows of different stacking aren't told apart. Wavenumbers are with the slab held still, so by the reduced mass the stretch of a bond to one of its atoms is too low, by up to about half where that atom is much the lighter. The layer is held still too, so the stretch of a heavy atom's bond to one of its light atoms can be several times too low. The layer's copies are spectators, and whatever the equation names is added to them. Every structure has that same count, which stay whole on the slab but are arranged anew, and its energy is taken against the layer alone, as its own search arranged it, which needn't be the lowest way. What is added can squeeze the spectators into the rest of a small cell, which can cost more than on a wide face at this coverage. Only a metal atom that is added, bare or in a complex, may bond to spectators, and not if one of its ligands is their like. Any other bond to one counts as another species, and so as another step. Whether such a layer would form, or last at a process's temperature, isn't tested here.", "the_layer_alone_in_rev-vdW-DF2": {"copies_by_their_bonds": {"Al to 2 Al and 2 Ni": 5}, "contacts_of_bonding_length_between_copies": {"Al–Al": 2}}, "known_errors": ["Against 9 binding energies of H, O and small molecules on Ru, Rh and Ir, derived from measurements, the mean absolute error was 0.33 eV (29% of the mean size) in rev-vdW-DF2, 0.49 (43%) in r²SCAN+rVV10, 0.33 (29%) in optB88-vdW and 0.29 (25%) in RPBE. In rev-vdW-DF2, all of them were too strong. RPBE's error is mostly that of NH₃ and two alkanes, which it binds too weakly or not at all. In rev-vdW-DF2, 7 differences between them of over 0.2 eV (0.61 on average) were 25% off, and 100% had the right sign. So rev-vdW-DF2 missed our pass mark (0.2 eV and 25%, with differences under 50% off and 85% right in sign). Trends between faces are barely tested. No measured case had a halogen, a precursor or a large ligand, or was on Mo or a compound.", "In all 26 whole reactions that were checked against tabulated enthalpies (of metal halides, carbonyls and RuO₄), all four methods put the way from the gaseous precursor to the film too far uphill, by a mean 1.6 to 1.9 eV a molecule (47% to 57% of the mean size). Their spread doesn't show this error, and how it's shared among the steps is unknown.", "That check is of clean faces. Among spectators only two values were checked, water's binding among O on Ru and CO's barrier to burning among O on Rh (with 0.44 of a layer, against the measured 0.5), and the mean absolute error was 0.18 eV (20% of the mean size) in rev-vdW-DF2, 0.33 (37%) in r²SCAN+rVV10, 0.18 (21%) in optB88-vdW and 0.27 (30%) in RPBE. These are too few for a pass.", "A lower arrangement may exist. A fragment that is no step's reactant has seldom had such a start.", "Of 161 random states and tops on covered faces, a search twice as long from another seed found one lower by over 0.1 eV for 29 (18%), by 1.12 eV at most, and only a higher one for 25. It found one for 1 of the 2 that had none.", "In 14 random cases with no spin in the narrower cells, VASP's r²SCAN+rVV10 gave the saddles' heights over their two ends within 0.008 eV of this program's on average (1.0% of their mean size), and 0.04 eV at worst."], "search": "The learned potential PET-MAD relaxed 56 starts, and then 32 changes to the lowest. Some were set aside, as it bonded to a spectator (7 starts). Another learned potential relaxed the lowest again. DFT relaxed 5 of the proposed structures.", "reaction": "Ni(solid) + 2 CH4(g) + 2 H2O(g) → Ni(CO)2* + 6 H2(g)", "its_energy_eV": {"covered": {"rev-vdW-DF2": 2.53, "r²SCAN+rVV10": 2.99, "optB88-vdW": 2.32, "RPBE": 3.5, "range": "1.18 eV, 42% of their mean size (0.67 eV without RPBE)", "signs": "agree"}, "clean": {"rev-vdW-DF2": 3.05, "r²SCAN+rVV10": 3.57, "optB88-vdW": 2.86, "RPBE": 3.62}}, "rise_from_the_clean_face_eV": {"rev-vdW-DF2": -0.53, "r²SCAN+rVV10": -0.58, "optB88-vdW": -0.54, "RPBE": -0.12, "range": "0.46 eV, 104% of their mean size (0.05 eV without RPBE)", "signs": "agree"}, "in_rev-vdW-DF2": {"bonded": "Ni to 2 Al and 2 Ni; C to 1 Ni; Ni to a spectator's Al (×2)", "bonded_on_the_clean_face": "Ni to 2 Al and 2 Ni; C to 1 Ni", "bonds_to_the_slab_Å": {"Ni1–Al(s)": [2.46, 2.49], "Ni1–Ni(s)": [2.51, 2.71], "C2–Ni(s)": [1.86]}, "own_bonds_Å": {"Ni1–C2": 1.97, "C2–O3": 1.18, "Ni1–C4": 1.76, "C4–O5": 1.16}, "bader_charge_e": -1.31, "bader_charges_e": {"Ni1": -0.67, "C2": 0.73, "O3": -1.13, "C4": 0.86, "O5": -1.1}, "work_function_eV": {"the_layer_alone": 4.17, "with_it": 4.63}, "wavenumbers_cm-1": "49 70 89 123 154 164 233 338 340 392 408 485 509 1774 1984", "to_the_nearest_spectators_Å": ["Ni1–Al(l) 2.58", "Ni1–Al(l) 2.58", "O3–Al(l) 3.64"], "structure_Å": "Ni1 0.00 0.00 1.77; C2 -1.57 1.18 1.89; O3 -2.17 1.62 2.81; C4 0.10 -0.20 3.51; O5 0.09 -0.29 4.67; Al(s) -0.82 -1.28 -0.17; Al(s) 1.03 1.28 -0.11; Ni(s) -1.44 1.12 0.04; Ni(s) 1.67 -1.19 -0.01; Al(l) 2.57 0.05 1.88; Al(l) 0.66 -2.50 1.78; Al(l) -5.52 2.60 1.73"}, "run_times": ["a search for a fragment's layers with the learned potential PET-MAD (119 atoms): 1,716 s on 16 vCPUs (AMD EPYC).", "anneals by molecular dynamics, and relaxations with a learned potential, and not DFT (89 atoms): 105 s on one shared H100.", "relaxations with a learned potential, and not DFT, 2 runs (89 to 94 atoms): 1 s each on one shared H100.", "rev-vdW-DF2 relaxation of a slab in our DFT code, 10 runs (89 to 94 atoms): 100 to 346 s each on 16 vCPUs (AMD EPYC, Intel Xeon).", "rev-vdW-DF2 single point on a slab in our DFT code, with a search for lower electronic states, 3 runs (89 to 94 atoms): 42 to 380 s each on 16 vCPUs (AMD EPYC, Intel Xeon).", "a search for a fragment's poses with the learned potential PET-MAD (69 atoms): 1,057 s on 16 vCPUs (AMD EPYC).", "a search for a fragment's poses among spectators with the learned potential PET-MAD (94 atoms): 413 s on 16 vCPUs (AMD EPYC).", "r²SCAN+rVV10 single point on a slab in our DFT code, with a search for lower electronic states, 2 runs (89 to 94 atoms): 118 to 255 s each on 16 vCPUs (AMD EPYC).", "optB88-vdW single point on a slab in our DFT code, with a search for lower electronic states, 2 runs (89 to 94 atoms): 45 to 50 s each on 16 vCPUs (AMD EPYC, Intel Xeon).", "RPBE single point on a slab in our DFT code, with a search for lower electronic states, 2 runs (89 to 94 atoms): 21 to 31 s each on 16 vCPUs (AMD EPYC).", "rev-vdW-DF2 force constants of an adsorbate by finite differences in our DFT code (94 atoms): 614 s on 16 vCPUs (Intel Xeon)."]}